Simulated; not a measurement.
{"formula": "Ba4CeRh3O12", "space_group": "C2/m", "property": "band gap", "method": {"name": "HSE06, without phonons or spin–orbit coupling", "program": "dft", "known_error": "We have no test on such magnets, and in our tests on 44 magnetic insulators of 3d metals HSE06 missed the measured gap by 0.7 eV on average."}, "notes": ["The least direct gap is taken within one spin.", "In our tests on eight semiconductors of Ru or Ir, HSE06's gaps were 0.3 eV wider than measured on average, and r²SCAN's were the nearer in six.", "An atomic sphere holds only a third to three quarters of a 4d or 5d ion's spin.", "Coordinates of k are in the reciprocal axes of the conventional cell.", "The remaining notes are on the crystal's structure and ground state.", "r²SCAN leaves the 4f electron of trivalent Ce at the Fermi level, which can make an insulator a metal. A partly filled 4f shell has several states in r²SCAN, and a calculation can end in one that is up to 0.1 eV per atom above the lowest.", "Without a U, r²SCAN can turn an insulating oxide or halide with moments into a metal.", "r²SCAN can give a metal moments that are too large, or that the real one lacks, and can choose the wrong order."], "caution": "Some of these results are doubtful; see the notes after them.", "structure": {"cell": {"a": 10.189, "b": 5.887, "c": 10.328, "beta": 109.79}, "sites": [["Ba", "4i", 0.1307, 0, 0.3922], ["Ba", "4i", 0.2817, 0, 0.8502], ["Ce", "2a", 0, 0, 0], ["Rh", "2d", 0, 0.5, 0.5], ["Rh", "4i", 0.4183, 0, 0.2462], ["O", "4i", 0.223, 0, 0.1253], ["O", "4i", 0.3822, 0, 0.6208], ["O", "8j", 0.0376, 0.2625, 0.8655], ["O", "8j", 0.1196, 0.2649, 0.6263]], "relaxed_in": "r²SCAN", "starting_structure": "a guess, made by putting other elements into another crystal's structure, and relaxing or resizing it with learned potentials"}, "values": {"band_gap_eV": 0.65, "gap_type": "indirect", "valence_top_at": "zone-boundary point k = (1, 0, 0)", "conduction_bottom_at": "zone-boundary point k = (0, 0, 0.5)", "least_direct_gap_eV": 0.92, "least_direct_gap_at": "zone-boundary point k = (0, 0, 0.5)", "sizes_of_the_largest_moments_within_atomic_spheres_μB": {"Rh": 0.44}}, "ground_state": {"method": "r²SCAN", "program": "dft", "energy_above_hull_meV_per_atom": 0, "band_gap_eV": 0.0, "magnetic_order": "ferromagnetic", "kind_of_order_is_decided_in_this_method": false}, "notes_on_the_results": {"notes": ["Both edges belong to the minority spin.", "HSE06 can hold up moments and open a false gap in a compound of a 4d or 5d metal that is really a metal, as many ruthenates and molybdates are.", "The structure was relaxed as a metal's, since r²SCAN leaves it no gap.", "The remaining notes are on the crystal's structure and ground state.", "The magnetic order is undecided, since the lowest states are too close to rank with confidence.", "The ground state's Fermi level lies about 0.6 eV below a gap of about 1.1 eV, with 3 holes between them for every 20 atoms."]}, "run_times": {"this_property": ["HSE06 single point with band energies, 2 runs (20 atoms, 64 k-points, spin-polarised): 20 min (bands at 9 k-points) and 26 min (bands at 5 k-points) on 16 vCPUs.", "PBEsol+U single point (20 atoms, 15 k-points, spin-polarised): 37 s on 4 vCPUs (Intel Xeon).", "HSE06 single point (20 atoms, 64 k-points, spin-polarised): 11 min on 16 vCPUs (AMD EPYC).", "Together these used 15 vCPU-hours."]}}